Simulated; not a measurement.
{"formula": "CuInP2Se6", "space_group": "P-31c", "property": "Bader charges", "method": {"name": "r²SCAN+rVV10, with Bader's analysis of the density", "program": "our DFT code", "known_error": "In our tests on over 100 crystals, our DFT code's and VASP's mean charges of an element differed by 0.01 e in the median, and by about 0.3 e at most, in perchlorates, where our DFT code's match a calculation with all the electrons."}, "notes": ["A Bader charge is not an oxidation state: in a salt it's usually smaller, and in an alloy it also counts how the atoms share the space.", "Our own script averages the atoms' charges, and gives any maximum of the density on a bond between two like atoms of a non-metal or metalloid to those atoms.", "The remaining notes are on the crystal's structure and ground state.", "A real form can lie above another if it is made at high pressure or temperature. DFT can also misrank two forms, as r²SCAN puts rutile above anatase, and hcp Co above bcc.", "r²SCAN+rVV10 puts Cu's and Ag's filled d levels too high, so such a compound's gap is typically 0.6 to 1.1 eV too narrow, and can close."], "caution": "The crystal's structure or ground state is in some doubt; see the notes after the results.", "values": {"mean_charges_e": {"Cu": 0.48, "In": 1.2, "P": 0.4, "Se": -0.41}, "mean_basin_volumes_Å3": {"Cu": 13.2, "In": 16.9, "P": 15.0, "Se": 29.0}}, "structure": {"cell": {"a": 6.369, "c": 13.322}, "sites": [["Cu", "2c", "1/3", "2/3", 0.25], ["In", "2a", 0, 0, 0.25], ["P", "4f", "1/3", "2/3", 0.6657], ["Se", "12i", 0.0064, 0.3474, 0.1225]], "relaxed_in": "r²SCAN+rVV10", "starting_structure": "a calculated one from the Materials Project"}, "ground_state": {"method": "r²SCAN+rVV10", "program": "our DFT code", "energy_above_hull_meV_per_atom": 13, "magnetic_order": "none"}, "notes_on_the_results": {"notes": ["The remaining notes are on the crystal's structure and ground state.", "The crystal lies 13 meV per atom above another structure of this formula, one from our own calculations in space group P31c."]}, "run_times": {"this_property": ["Our DFT code, r²SCAN+rVV10 single point with Bader charges (20 atoms, 108 k-points): 17 s on 16 vCPUs (AMD EPYC)."]}}